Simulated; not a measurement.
{"formula": "Ba2Zn2SbAsF2", "space_group": "P4mm", "property": "dielectric response", "method": {"name": "r²SCAN perturbation theory, at 0 K", "program": "dft", "known_error": "In our tests against measurements, in r²SCAN, electronic permittivities were typically 5% off (81 crystals)."}, "notes": ["The remaining notes are on the crystal's structure and ground state.", "With spin–orbit coupling a gap in r²SCAN is usually too narrow, so it needn't be nearer the real one than the gap without."], "caution": "Some of these results are doubtful; see the notes after them.", "values": {"static_permittivity": null, "electronic_permittivity": null, "ionic_permittivity": null, "refractive_index": null, "principal_refractive_indices": null, "birefringence": null, "reflectance_below_the_gap": null, "electronic_polarisability_Å3_per_formula_unit": null, "static_permittivity_tensor": null, "electronic_permittivity_tensor": null, "born_charges_e": null, "infrared_active_frequencies_cm-1": null, "permittivity_that_each_adds": null, "other_optical_frequencies_cm-1": null, "highest_polar_longitudinal_frequency_cm-1": null}, "structure": {"cell": {"a": 4.335, "c": 9.716}, "sites": [["Ba", "1a", 0, 0, 0], ["Ba", "1b", 0.5, 0.5, 0.3121], ["Zn", "2c", 0.5, 0, 0.6757], ["Sb", "1a", 0, 0, 0.507], ["As", "1b", 0.5, 0.5, 0.8268], ["F", "2c", 0.5, 0, 0.1579]], "relaxed_in": "r²SCAN", "starting_structure": "a calculated one from the Open Quantum Materials Database"}, "ground_state": {"method": "r²SCAN", "program": "dft", "energy_above_hull_meV_per_atom": 10, "magnetic_order": "none"}, "notes_on_the_results": {"notes": ["The k-mesh may be coarse for the vibrations. It wasn't refined further, since a small error in their forces would change the static permittivity by under 4%.", "The numbers that follow are only as calculated, and are too unsure to count as results. In r²SCAN the least direct gap is only 0.13 eV, under our limit of 0.3 eV, below which the response to a field may not be converged.", "Electronic permittivity ε∞, with the ions held: 10.52 in the plane of a and b and 4.94 along c, with a mean of 8.66. Well below the gap and above the vibrations, the mean gives a refractive index of 2.942, and the birefringence is 1.020, with the lower index for a field along c. The least direct gap is only 0.13 eV in r²SCAN, whose gaps are usually too narrow, so the electronic permittivity and the figures that grow with it may be too large. In our tests r²SCAN's ε∞ was 7% above measurement in GaAs, but 29% in Cu₂O, whose band edge has d states.", "Born charges in e, as means over directions: Ba1 +3.04 (principal values +2.69, +2.69 and +3.73), Ba2 +3.04 (principal values +2.70, +2.70 and +3.72), Zn +1.71 (principal values +0.48, +2.27 and +2.38), Sb −3.16 (principal values −4.00, −4.00 and −1.49), As −2.55 (principal values −3.06, −3.06 and −1.51), F −1.90 (principal values −2.71, −1.52 and −1.46). For a shift and a field along c they are +3.73, +3.72, +0.48, −1.49, −1.51 and −2.71.", "Static permittivity, with the ions free and the cell held: 20.7 in the plane of a and b and 14.5 along c, with a mean of 18.6. Of the 9.94 that the ions add to the mean permittivity, 4.51 comes from the vibration at 123 cm⁻¹ (kinetic energy 45% As and 42% Zn), 1.63 from that at 74 cm⁻¹ (51% Ba, 22% Sb, 14% Zn and 13% As) and 1.34 from that at 200 cm⁻¹ (88% F and 11% Ba). The lowest vibration that adds 0.1 or more is at 31 cm⁻¹ (37% As, 32% Sb and 24% Zn), and adds 0.25. The polar vibrations' mean frequency, weighted by what each adds and taken over inverse squares, is 102 cm⁻¹.", "Optical vibrations at Γ, without the longitudinal shift, in cm⁻¹: 31* (×2), 65* (×2), 74*, 89* (×2), 123* (×2), 124, 127*, 152* (×2), 161*, 195*, 200* (×2), 202, 249* (×2), 261*. Those marked * are infrared-active. The lowest optical vibration's kinetic energy is 37% As, 32% Sb and 24% Zn, and the highest one's 76% F. With the field that a long polar wave brings, the highest frequency in any direction is 338 cm⁻¹, and that vibration's kinetic energy is 87% F and 13% Ba.", "Spin–orbit coupling closes the gap in r²SCAN, so these values, which leave it out, may be far off.", "The remaining notes are on the crystal's structure and ground state.", "In r²SCAN, a gap as narrow as this crystal's is often half the real one, or less."]}, "run_times": {"this_property": ["r²SCAN DFPT Γ-point phonons, permittivity and Born charges with their ground state (8 atoms, 196 k-points, 2,500-point k-mesh for the density and further k-points of its own for the field's response): 3.1 min on 16 vCPUs (Intel Xeon)."]}}